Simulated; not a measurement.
{"material": "amorphous SiO₂/largely crystalline HfO₂ with an oxide layer of 75% Zr and 25% Na", "family": "dipole layers between amorphous silica and largely crystalline hafnia", "design": {"dopant": "Zr", "codopant": "Na", "share": 25}, "added_cations_1e14_per_cm2": {"Na": 1.81, "Zr": 5.44}, "method": "Learned potentials made this structure. NEP89 quenched the two films, and PET-MAD relaxed them, and then, with every mass set to 25 u, melted the middle of the stack at 5000 K, held it at 3200 K for 4.5 ps, cooled it to 1400 K in 9 ps and then to 100 K, and relaxed it. r²SCAN at 500 eV (PAW, Γ point, dipole correction) then relaxed it for up to 12 steps, towards 0.12 eV/Å. Atoms tagged 0 stayed where the potentials put them, and those tagged 2 moved as one body. The undoped stacks' and crystalline oxides' values were calculated beforehand in the DFT code, with the same PAW files. A threshold shift is the vacuum step of a blank, which is the same stack with a layer of HfO₂, less this stack's.", "check_against_measurements": "This method missed its check: for six elements, differences between mean shifts were 0.32 V off, where 0.25 was allowed and predicting no change gives 0.44. That supports a large change's direction, and not its size. The other quantities are unchecked. No measured shift was compared for Na. No measured shift was compared for Zr.", "limits": "There is no silicon channel, gate metal or fixed charge, and the layer was put at the interface by hand. The potentials have no explicit long-range electrostatics. PET-MAD's energies favour large dipoles more than r²SCAN's do, so it probably exaggerates differences between layers. The slab's free faces can set its gap. The melt's height is fixed by an assumed volume for each oxide, which the added thickness mostly repeats.", "note": "This is one small glass. Its step scatters from glass to glass by 0.6 to 1.2 V, depending on the layer, so only the mean of many is a prediction. A state's shares are as the DFT code divides it among the atoms, and another division would give other shares.", "zero_of_the_shifts": "The blank only adds HfO₂ to HfO₂, which should shift nothing, yet its vacuum step lies 0.26 ± 0.05 V from that of the stack with no layer, for an unknown cause. So the zero of these shifts is unsure by about that much, and those from the blank were mostly more negative than the measured ones.", "threshold_shift_of_all_cells_V": {"mean": -0.462, "standard_error": 0.076, "cells": 128, "mean_from_the_stack_with_no_layer": -0.198}, "r2SCAN": {"vacuum_step_hafnia_less_silica_eV": -0.128, "slab_gap_eV": 3.995, "highest_filled_state_shares": {"O": 0.95, "Si": 0.0, "Hf": 0.05, "Na": 0.0, "Zr": 0.0}, "lowest_empty_state_shares": {"O": 0.41, "Si": 0.01, "Hf": 0.15, "Na": 0.01, "Zr": 0.42}, "threshold_shift_V": -1.795, "largest_force_left_eV_per_angstrom": 0.119, "dopants": {"Na": {"effective_coordination_number": 5.12, "oxygen_bond_angstrom": 2.547, "share_of_its_oxygens_on_Si": 0.82, "share_of_its_oxygens_on_Hf": 0.18}, "Zr": {"effective_coordination_number": 4.95, "oxygen_bond_angstrom": 2.051, "share_of_its_oxygens_on_Si": 0.46, "share_of_its_oxygens_on_Hf": 0.5}}, "Si_O_Si_bridges": 42, "oxygens_on_one_Si": 12, "O_O_bonds": 0}, "structure_from_the_learned_potentials": {"cell_angstrom": [10.5, 10.5, 29.0], "elements": "O O O O O Si O Si O O O O Si O Si O Si O Si O O O O Si O Si Si Si O Si O O O Si O Si Si O Si Si O O Si O O Si O Si O O O O O O O Si Si O O O O Si O O O O O O Si O O Si O O O O Hf O Hf Hf Hf Hf O O O O O O O Hf O O O O O O Hf O Hf Hf O O O O O O Hf O O O O Hf O Hf O O O Hf O Hf O O O O Hf O O O O O Hf Hf Hf O O Hf Hf O O Hf O Hf Hf Hf O O Na Zr O O O O Zr O O O O Zr Zr Na Zr O Zr O O", "tags": "111010001010100110011111111010010001111111010010001100111010000001000010112111222221212221211121221211112122112121212222221122122212111112112112111111111111111111111", "positions_angstrom": [[4.245, 1.98, 10.278], [2.088, 7.917, 9.948], [8.072, 6.148, 12.386], [7.817, 4.798, 8.02], [0.381, 4.607, 12.02], [1.522, 1.25, 6.27], [5.402, 3.393, 7.764], [4.64, 0.647, 6.401], [4.615, 9.015, 14.96], [2.52, 8.545, 5.45], [4.001, 4.898, 9.73], [1.077, 5.396, 6.75], [4.518, 0.554, 9.53], [9.558, 6.74, 7.982], [8.636, 4.002, 6.864], [9.651, 0.963, 9.536], [2.237, 7.932, 11.594], [3.071, 0.876, 6.156], [10.462, 2.067, 8.623], [5.627, 6.067, 11.416], [0.649, 7.87, 12.101], [7.686, 6.83, 9.808], [5.469, 3.685, 15.431], [0.153, 8.115, 13.678], [8.071, 0.203, 11.428], [8.622, 10.188, 14.822], [6.626, 9.975, 11.666], [1.106, 8.886, 6.167], [3.174, 1.621, 12.654], [4.436, 5.568, 5.768], [0.708, 10.421, 5.707], [0.68, 3.013, 9.755], [4.964, 9.688, 5.767], [10.241, 6.297, 6.562], [1.336, 2.779, 5.664], [5.81, 10.016, 14.688], [4.137, 5.434, 11.259], [5.911, 10.371, 13.08], [4.25, 2.51, 11.857], [9.415, 1.109, 11.215], [3.098, 6.565, 11.783], [9.529, 4.993, 9.935], [2.011, 4.146, 6.296], [9.51, 9.252, 13.806], [1.316, 8.785, 7.794], [4.153, 4.334, 8.248], [0.212, 0.655, 12.078], [5.995, 3.208, 6.239], [0.04, 7.7, 5.784], [4.352, 5.691, 7.389], [10.222, 6.716, 14.284], [7.232, 9.29, 15.049], [7.597, 3.036, 6.133], [9.241, 5.176, 5.895], [3.149, 10.166, 9.391], [10.254, 3.836, 10.797], [7.076, 6.807, 11.346], [9.753, 3.099, 7.605], [6.845, 8.37, 11.741], [5.626, 4.54, 5.374], [3.855, 8.33, 7.688], [4.02, 8.399, 6.059], [4.667, 7.1, 5.323], [5.421, 1.825, 5.635], [1.115, 1.322, 7.815], [5.648, 10.289, 10.41], [2.792, 3.655, 7.65], [5.012, 0.698, 7.985], [2.661, 8.774, 8.711], [3.067, 4.83, 5.254], [3.857, 4.077, 12.078], [8.626, 5.834, 8.95], [4.079, 5.511, 18.028], [5.724, 5.454, 20.092], [2.222, 1.932, 23.744], [0.598, 5.31, 18.279], [3.871, 9.685, 19.421], [7.347, 0.203, 18.007], [7.472, 8.33, 23.317], [2.22, 5.744, 22.222], [0.472, 8.331, 23.32], [0.472, 3.08, 23.319], [7.472, 6.857, 21.929], [0.781, 0.317, 18.068], [0.471, 9.582, 21.735], [4.014, 0.549, 17.8], [0.472, 1.608, 21.93], [5.723, 7.185, 23.743], [0.472, 4.331, 21.737], [5.947, 6.602, 18.428], [9.22, 9.624, 23.691], [2.61, 3.525, 16.136], [2.524, 5.565, 20.092], [9.233, 10.302, 19.796], [9.221, 1.932, 23.743], [7.45, 5.145, 18.216], [3.972, 8.33, 23.32], [7.471, 1.607, 21.929], [5.875, 1.462, 17.697], [5.721, 5.743, 22.221], [8.74, 2.493, 19.266], [0.274, 2.582, 17.154], [5.446, 8.328, 19.324], [7.775, 7.728, 18.605], [2.221, 7.183, 23.746], [0.206, 7.838, 18.57], [5.721, 0.494, 22.219], [9.222, 7.183, 23.745], [5.674, 0.267, 20.014], [2.364, 8.305, 19.829], [3.97, 4.33, 21.738], [0.707, 9.54, 19.635], [7.471, 9.581, 21.734], [2.084, 6.738, 18.513], [3.97, 9.58, 21.736], [5.741, 3.002, 19.033], [2.219, 9.625, 23.694], [2.221, 0.495, 22.22], [0.472, 6.858, 21.93], [9.222, 0.495, 22.218], [5.721, 1.934, 23.744], [5.721, 4.375, 23.696], [7.463, 2.583, 16.773], [5.996, 6.112, 16.402], [7.471, 3.079, 23.32], [3.972, 1.608, 21.93], [8.989, 5.455, 20.132], [3.971, 6.856, 21.933], [7.469, 4.33, 21.736], [2.218, 4.374, 23.696], [7.54, 3.886, 19.77], [9.222, 5.744, 22.221], [7.277, 9.464, 19.587], [5.692, 0.935, 15.495], [0.083, 3.885, 14.627], [2.167, 1.638, 17.127], [3.908, 4.138, 19.619], [9.221, 4.373, 23.693], [2.288, 0.29, 20.146], [4.025, 4.978, 15.995], [5.722, 9.625, 23.693], [9.392, 1.195, 17.851], [9.349, 6.297, 18.388], [3.972, 3.079, 23.321], [9.333, 0.042, 16.192], [2.103, 0.809, 15.241], [6.095, 7.138, 14.237], [9.547, 5.038, 13.462], [7.821, 4.083, 14.255], [3.27, 8.27, 17.505], [2.081, 6.197, 16.39], [9.16, 2.732, 11.397], [0.716, 4.439, 16.369], [3.929, 6.408, 14.656], [9.222, 5.417, 16.479], [8.178, 1.073, 14.09], [2.879, 2.834, 18.673], [3.0, 7.952, 15.55], [6.665, 2.372, 14.198], [10.178, 8.504, 9.756], [7.37, 4.535, 16.227], [1.448, 8.748, 14.451], [1.881, 0.33, 13.329], [2.809, 9.282, 12.235], [5.754, 2.442, 12.46]]}, "structure_after_r2SCAN": {"cell_angstrom": [10.5, 10.5, 29.0], "elements": "O O O O O Si O Si O O O O Si O Si O Si O Si O O O O Si O Si Si Si O Si O O O Si O Si Si O Si Si O O Si O O Si O Si O O O O O O O Si Si O O O O Si O O O O O O Si O O Si O O O O Hf O Hf Hf Hf Hf O O O O O O O Hf O O O O O O Hf O Hf Hf O O O O O O Hf O O O O Hf O Hf O O O Hf O Hf O O O O Hf O O O O O Hf Hf Hf O O Hf Hf O O Hf O Hf Hf Hf O O Na Zr O O O O Zr O O O O Zr Zr Na Zr O Zr O O", "tags": "111010001010100110011111111010010001111111010010001100111010000001000010112111222221212221211121221211112122112121212222221122122212111112112112111111111111111111111", "positions_angstrom": [[4.209, 1.929, 10.24], [2.17, 7.806, 9.891], [8.074, 5.985, 12.465], [7.817, 4.798, 8.02], [0.341, 4.554, 12.018], [1.522, 1.25, 6.27], [5.402, 3.393, 7.764], [4.64, 0.647, 6.401], [4.726, 8.467, 14.735], [2.52, 8.545, 5.45], [4.029, 4.845, 9.74], [1.077, 5.396, 6.75], [4.497, 0.512, 9.513], [9.558, 6.74, 7.982], [8.636, 4.002, 6.864], [9.606, 0.957, 9.466], [2.286, 7.764, 11.531], [3.071, 0.876, 6.156], [10.462, 2.067, 8.623], [5.689, 5.91, 11.439], [0.715, 7.582, 12.004], [7.708, 6.78, 9.858], [5.554, 3.074, 15.355], [0.263, 7.736, 13.603], [8.029, 0.125, 11.314], [8.716, 9.752, 14.658], [6.622, 9.848, 11.586], [1.106, 8.886, 6.167], [3.131, 1.481, 12.608], [4.436, 5.568, 5.768], [0.708, 10.421, 5.707], [0.687, 2.982, 9.763], [4.964, 9.688, 5.767], [10.241, 6.297, 6.562], [1.336, 2.779, 5.664], [5.877, 9.531, 14.563], [4.197, 5.305, 11.286], [5.943, 10.223, 13.044], [4.224, 2.374, 11.834], [9.39, 1.031, 11.142], [3.177, 6.45, 11.79], [9.536, 4.948, 9.896], [2.011, 4.146, 6.296], [9.681, 8.938, 13.62], [1.316, 8.785, 7.794], [4.153, 4.334, 8.248], [0.183, 0.485, 11.938], [5.995, 3.208, 6.239], [0.04, 7.7, 5.784], [4.352, 5.691, 7.389], [10.244, 6.393, 14.262], [7.333, 8.815, 14.783], [7.597, 3.036, 6.133], [9.241, 5.176, 5.895], [3.104, 10.17, 9.377], [10.232, 3.795, 10.785], [7.122, 6.68, 11.402], [9.753, 3.099, 7.605], [6.859, 8.257, 11.714], [5.626, 4.54, 5.374], [3.855, 8.33, 7.688], [4.02, 8.399, 6.059], [4.667, 7.1, 5.323], [5.421, 1.825, 5.635], [1.115, 1.322, 7.815], [5.594, 10.181, 10.379], [2.792, 3.655, 7.65], [5.012, 0.698, 7.985], [2.661, 8.774, 8.711], [3.067, 4.83, 5.254], [3.875, 3.944, 12.077], [8.626, 5.834, 8.95], [4.205, 4.855, 17.924], [5.873, 4.749, 19.975], [2.37, 1.164, 23.621], [0.732, 4.634, 18.106], [4.011, 8.981, 19.274], [7.5, -0.482, 17.884], [7.619, 7.562, 23.194], [2.368, 4.976, 22.099], [0.619, 7.563, 23.197], [0.619, 2.312, 23.196], [7.619, 6.089, 21.806], [0.914, -0.352, 17.95], [0.618, 8.814, 21.612], [4.138, -0.11, 17.689], [0.62, 0.84, 21.807], [5.87, 6.417, 23.62], [0.62, 3.563, 21.614], [6.092, 5.926, 18.34], [9.367, 8.856, 23.568], [2.745, 2.91, 16.048], [2.644, 4.855, 19.957], [9.378, 9.595, 19.692], [9.368, 1.164, 23.62], [7.603, 4.481, 18.103], [4.12, 7.562, 23.198], [7.618, 0.839, 21.806], [6.014, 0.778, 17.632], [5.868, 4.975, 22.098], [8.861, 1.794, 19.143], [0.387, 1.928, 17.001], [5.598, 7.643, 19.209], [7.925, 7.043, 18.498], [2.368, 6.415, 23.623], [0.344, 7.149, 18.444], [5.868, -0.274, 22.096], [9.369, 6.415, 23.622], [5.813, -0.434, 19.874], [2.507, 7.595, 19.68], [4.117, 3.562, 21.615], [0.845, 8.837, 19.516], [7.618, 8.813, 21.61], [2.227, 6.048, 18.382], [4.117, 8.812, 21.613], [5.871, 2.336, 18.926], [2.366, 8.857, 23.571], [2.368, -0.273, 22.097], [0.619, 6.09, 21.807], [9.369, -0.273, 22.095], [5.869, 1.166, 23.621], [5.868, 3.607, 23.573], [7.55, 1.946, 16.674], [6.116, 5.477, 16.323], [7.619, 2.311, 23.197], [4.119, 0.84, 21.808], [9.151, 4.744, 19.988], [4.118, 6.088, 21.81], [7.616, 3.562, 21.613], [2.366, 3.606, 23.573], [7.689, 3.203, 19.646], [9.369, 4.976, 22.098], [7.43, 8.776, 19.462], [5.778, 0.378, 15.467], [0.224, 3.403, 14.415], [2.297, 1.004, 17.07], [4.056, 3.463, 19.514], [9.368, 3.605, 23.57], [2.435, -0.434, 20.01], [4.134, 4.4, 15.887], [5.869, 8.857, 23.57], [9.542, 0.52, 17.744], [9.487, 5.619, 18.245], [4.119, 2.311, 23.198], [9.433, -0.54, 16.05], [2.209, 0.325, 15.127], [6.297, 6.602, 14.273], [9.534, 4.682, 13.543], [7.851, 3.566, 14.142], [3.445, 7.629, 17.361], [2.22, 5.572, 16.232], [9.156, 2.658, 11.374], [0.863, 3.772, 16.216], [4.112, 5.844, 14.553], [9.326, 4.795, 16.28], [8.285, 0.666, 14.006], [3.008, 2.175, 18.569], [3.131, 7.368, 15.407], [6.658, 1.844, 14.069], [10.208, 8.474, 9.898], [7.463, 3.874, 16.144], [1.604, 8.258, 14.354], [1.874, 0.109, 13.22], [2.816, 9.146, 12.134], [5.737, 2.218, 12.365]]}, "run_times": ["melt and quench of 2 cells with the learned potential PET-MAD, 64 runs (165 atoms): 2,110 to 6,546 s each on 4 vCPUs (AMD EPYC, Intel Xeon).", "r²SCAN relaxation, 128 runs (165 atoms): 109 to 1,124 s each on 16 vCPUs (AMD EPYC, Intel Xeon).", "HSE06 single point, 4 runs (165 atoms): 453 to 757 s each on 16 vCPUs (AMD EPYC)."]}